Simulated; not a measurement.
{"step": "Mo(PhEt)2* → Mo(PhEt)* + PhEt*", "covered_by": "H*, 8 in the cell, or 4.6 a nm²", "abbreviations": {"PhEt": "ethylbenzene, C8H10"}, "face": "Mo(110)", "about": "Part of a network of reactions for the thermal atomic layer deposition of Mo on itself. The slab was cut from the crystal at rev-vdW-DF2's lattice (a = 3.149 Å), and is 6.7 Å thick, with its lowest 50% of atoms held. In rev-vdW-DF2's tests of this slab with Cl, CO and an adatom, a finer k-mesh than the energies' moved an energy of adsorption by up to 0.03 eV (1.5%), a wider cell (where the site was the same) by 0.02 eV (0.8%), and more held layers by 0.02 eV (0.9%), where the percentages are of those energies' mean size. ", "method": "Plane-wave PAW DFT in our DFT code. rev-vdW-DF2 made the structures and vibrations, from starts that learned potentials proposed, and r²SCAN+rVV10, optB88-vdW and RPBE are single points on those structures. optB88-vdW is close kin to rev-vdW-DF2, so their agreement shows little. RPBE has no dispersion, so it binds large fragments too weakly, to the slab and to each other. A star marks what is adsorbed. Energies are electronic, with no zero-point energy unless they say so. PET-MAD ran with D3 dispersion. The slab is Mo100, with its lowest 50 atoms held, in a cell of 1.75 nm² by 27.5 Å, with a dipole correction. Its k-mesh is 2×2 shifted for structures and 3×3 for energies, which are extrapolated from a Gaussian smearing of 0.2 eV. Each energy had a search for lower electronic states. rev-vdW-DF2's also tested for a magnet, and the other methods have spin only where it found one. In a bond or a structure the slab's atoms are marked (s) and the layer's (l), and z is from the slab's highest atom under the layer alone. Atoms count as bonded within 1.22 times the sum of their covalent radii plus 0.1 Å, and hollows of different stacking aren't told apart. Wavenumbers are with the slab held still, so by the reduced mass the stretch of a bond to one of its atoms is too low, by up to about half where that atom is much the lighter. The layer is held still too, so the stretch of a heavy atom's bond to one of its light atoms can be several times too low. The layer's copies are spectators, and whatever the equation names is added to them. Every structure has that same count, which stay whole on the slab but are arranged anew, and its energy is taken against the layer alone, as its own search arranged it, which needn't be the lowest way. What is added can squeeze the spectators into the rest of a small cell, which can cost more than on a wide face at this coverage. Only a metal atom that is added, bare or in a complex, may bond to spectators, and not if one of its ligands is their like. Any other bond to one counts as another species, and so as another step. Whether such a layer would form, or last at a process's temperature, isn't tested here. Each reactant and product is at its lowest found, in a cell of its own with the whole layer. But Mo(PhEt)2* was sought by landing the free molecule, so a lower form may lie behind a barrier. A path may pass through such a form, and the values still count from the given one.", "the_layer_alone_in_rev-vdW-DF2": {"copies_by_their_bonds": {"H to 3 Mo": 8}}, "search": "The learned potential PET-MAD began 64 scans, tried tops in 64 further arrangements of the spectators, and refined the lowest. DFT tried 4 of its lowest paths, and a lower one may exist. Moves between sites, of the spectators too, are taken to be faster than the step.", "known_errors": ["Against 15 barriers of small molecules on Ru, Rh, Ir and NiAl, derived from measurements (three are those of functionals that match molecular beams, one of them RPBE), the mean absolute error was 0.41 eV (46% of the mean size) in rev-vdW-DF2, 0.50 (55%) in r²SCAN+rVV10, 0.35 (39%) in optB88-vdW and 0.16 (18%) in RPBE. On average rev-vdW-DF2 put the 7 from the gas 0.56 eV (77%) too low, the 5 splittings on the surface 0.29 eV (31%) too low and the 3 recombinations 0.28 eV (22%) too high. In rev-vdW-DF2, 29 differences between them of over 0.2 eV (0.87 on average) were 58% off, and 86% had the right sign. So rev-vdW-DF2 missed our pass mark (0.2 eV and 25%, with differences under 50% off and 85% right in sign). RPBE met it. Trends between faces are barely tested. No measured case had a halogen, a precursor or a large ligand, or was on Mo or a silicide.", "In all 26 whole reactions that were checked against tabulated enthalpies (of metal halides, carbonyls and RuO₄), all four methods put the way from the gaseous precursor to the film too far uphill, by a mean 1.6 to 1.9 eV a molecule (47% to 57% of the mean size). Their spread doesn't show this error, and how it's shared among the steps is unknown.", "That check is of clean faces. Among spectators only two values were checked, water's binding among O on Ru and CO's barrier to burning among O on Rh (with 0.44 of a layer, against the measured 0.5), and the mean absolute error was 0.18 eV (20% of the mean size) in rev-vdW-DF2, 0.33 (37%) in r²SCAN+rVV10, 0.18 (21%) in optB88-vdW and 0.27 (30%) in RPBE. These are too few for a pass.", "A lower arrangement may exist. A fragment that is no step's reactant has seldom had such a start.", "It found one for 1 of the 2 that had none.", "In 14 random cases with no spin in the narrower cells, VASP's r²SCAN+rVV10 gave the saddles' heights over their two ends within 0.008 eV of this program's on average (1.0% of their mean size), and 0.04 eV at worst."], "outcome": "On the lowest proposed path DFT couldn't converge this step's saddle, so the barrier is only an estimate, which may be too high or too low. The top is no stationary point: DFT relaxed it with its reacting coordinates held where PET-MAD's path was highest, and with springs on any other bond within the adsorbate that was about to part. Its distances from the slab were held too, as a first relaxation slid away from that point or was otherwise unsound. ", "in_rev-vdW-DF2": {"apart": {"Mo(PhEt)2*": "C to 1 Mo (×3); C to 3 Mo; C to 2 Mo"}, "at_the_top": {"bonds_to_the_slab_Å": {"C27–Mo(s)": [2.14], "C28–Mo(s)": [2.35, 2.44], "C30–Mo(s)": [2.21], "H31–Mo(s)": [2.16], "C32–Mo(s)": [2.42, 2.43, 2.6], "C34–Mo(s)": [2.15], "C36–Mo(s)": [2.46, 2.47]}, "own_bonds_Å": {"C2–C6": 1.53, "Mo1–C9": 2.17, "C6–C9": 1.51, "Mo1–C10": 2.17, "C9–C10": 1.44, "Mo1–C12": 2.19, "C10–C12": 1.44, "Mo1–C14": 2.22, "C12–C14": 1.43, "Mo1–C16": 2.22, "C14–C16": 1.43, "Mo1–C18": 2.16, "C9–C18": 1.44, "C16–C18": 1.43, "C20–C24": 1.52, "C24–C27": 1.52, "C27–C28": 1.49, "Mo1–C30": 2.21, "C28–C30": 1.49, "Mo1–H31": 2.1, "C30–H31": 1.2, "C30–C32": 1.5, "C32–C34": 1.49, "C27–C36": 1.47, "C34–C36": 1.45}, "bader_charge_e": -1.1, "bader_charges_e": {"Mo1": 1.08, "C2": 0.03, "C6": 0.06, "C9": -0.12, "C10": -0.15, "C12": -0.14, "C14": -0.14, "C16": -0.14, "C18": -0.16, "C20": 0.02, "C24": 0.07, "C27": -0.18, "C28": -0.31, "C30": -0.43, "C32": -0.31, "C34": -0.2, "C36": -0.23}, "work_function_eV": {"the_layer_alone": 4.85, "with_it": 3.87}, "wavenumbers_cm-1": "31 39 52 60 67 77 97 110 115 124 144 156 182 218 232 249 261 281 316 341 347 373 418 420 424 454 486 489 520 526 535 546 577 597 621 685 701 742 760 762 775 787 797 812 817 827 849 871 896 908 936 954 969 972 976 995 997 1016 1033 1038 1051 1058 1069 1100 1107 1114 1165 1166 1168 1197 1232 1237 1243 1252 1278 1305 1307 1345 1357 1357 1366 1384 1397 1405 1411 1420 1435 1439 1443 1453 1458 1962 2737 2820 2830 2843 2889 2901 2909 2936 2977 2995 2997 3010 3012 3018 3041 3079 3091 3101 3108", "to_the_nearest_spectators_Å": ["H21–H(l) 2.24", "H8–H(l) 2.46", "H5–H(l) 2.55"]}}, "notes": ["The clean face's top is no saddle.", "In RPBE the reactant lies above the free molecule at this structure, so barriers and rates from that state mean little there."], "doubts": ["The barrier to getting through the layer from the gas has no estimate here, and may be what limits this step."], "run_times": ["a search for a fragment's layers with the learned potential PET-MAD (142 atoms): 2,122 s on 16 vCPUs (AMD EPYC).", "anneals by molecular dynamics, and relaxations with a learned potential, and not DFT (108 atoms): 107 s on one shared H100.", "relaxations with a learned potential, and not DFT (108 atoms): 2 s on one shared H100.", "rev-vdW-DF2 relaxation of a slab in our DFT code, 4 runs (108 atoms): 71 to 119 s each on 16 vCPUs (AMD EPYC).", "rev-vdW-DF2 single point on a slab in our DFT code, with a search for lower electronic states, 2 runs (108 atoms): 67 to 314 s each on 16 vCPUs (AMD EPYC).", "a search for a fragment's poses with the learned potential PET-MAD (137 atoms): 719 s on 16 vCPUs (AMD EPYC).", "a search for a step's saddles with the learned potential PET-MAD, 2 runs (137 to 145 atoms): 5,481 to 6,764 s each on 16 vCPUs (AMD EPYC).", "a search for a fragment's poses among spectators with the learned potential PET-MAD (145 atoms): 495 s on 16 vCPUs (AMD EPYC).", "rev-vdW-DF2 search for a saddle and its ends in our DFT code, with the learned potential PET-MAD choosing the steps (145 atoms): 23,038 s on 16 vCPUs (AMD EPYC).", "a run of our DFT code that needed more memory, 8 runs (108 to 145 atoms): 527 to 1,679 s each on 16 vCPUs (AMD EPYC).", "rev-vdW-DF2 single point on a slab in our DFT code, with a search for lower electronic states, 2 runs (108 to 145 atoms): 233 to 472 s each on 32 vCPUs (AMD EPYC).", "r²SCAN+rVV10 single point on a slab in our DFT code, with a search for lower electronic states, 2 runs (108 to 145 atoms): 252 to 536 s each on 16 vCPUs (AMD EPYC).", "optB88-vdW single point on a slab in our DFT code, with a search for lower electronic states, 2 runs (108 to 145 atoms): 94 to 215 s each on 16 vCPUs (AMD EPYC).", "RPBE single point on a slab in our DFT code, with a search for lower electronic states, 2 runs (108 to 145 atoms): 73 to 182 s each on 16 vCPUs (AMD EPYC).", "rev-vdW-DF2 relaxation of a held top in our DFT code, with the learned potential PET-MAD choosing the steps (145 atoms): 757 s on 16 vCPUs (AMD EPYC).", "rev-vdW-DF2 force constants of an adsorbate by finite differences in our DFT code, 7 runs (145 atoms): 1,874 to 2,794 s each on 32 vCPUs (AMD EPYC, Intel Xeon)."]}